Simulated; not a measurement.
{"formula": "EuMnO3", "space_group": "Pnma", "property": "the elastic constants, and the bulk, shear and Young's moduli", "method": {"name": "small strains, starting from the crystal as relaxed in LDA", "program": "our DFT code", "run_in": "LDA", "as_run": ["Our DFT code strained the relaxed crystal, in LDA."], "in_general": "The cell is strained slightly along each independent direction, its atoms are relaxed, and the elastic constants are read from the stresses, in the ground state's own method and magnetic order. The moduli are Hill's means for a dense polycrystal at 0 K. They say how a perfect crystal gives at first, and nothing of when it yields or breaks. Our DFT code, VASP or ABINIT gives the forces and stresses, and our own scripts fit the constants to them. Outside our DFT code they also relax the atoms, and they correct VASP's stress for its cutoff.", "caveats": ["The ground state's runs didn't search the filling of the open d or f shell, so a state of lower energy, perhaps with a gap, may have been missed."]}, "notes": ["Our DFT code strained the relaxed crystal, in LDA."], "caution": "Some of these results are doubtful; see the notes after them.", "structure": {"cell": {"a": 5.267, "b": 7.438, "c": 5.272}, "sites": [["Eu", "4c", 0.0328, 0.25, 0.4938], ["Mn", "4a", 0, 0, 0], ["O", "4c", 0.4939, 0.25, 0.5638], ["O", "8d", 0.2183, 0.5337, 0.7181]], "relaxed_in": "LDA", "starting_structure": "a measured one from the Crystallography Open Database"}, "values": {"bulk_modulus_in_GPa": 187, "shear_modulus_in_GPa": 85, "Young's_modulus_in_GPa": 222}, "notes_on_the_results": {"notes": ["Elastic constants in GPa (atoms relaxed under strains of about 2%, x along a and y in the plane of a and b): C₁₁ = 272, C₁₂ = 108, C₁₃ = 145, C₂₂ = 314, C₂₃ = 154, C₃₃ = 293, C₄₄ = 96.6, C₅₅ = 82.0, C₆₆ = 96.2.", "A polycrystal, by Hill's mean: bulk modulus 187 GPa, shear modulus 85.3 GPa, Young's modulus 222 GPa, Poisson's ratio 0.30.", "A strain moves atoms by up to 0.09 Å, so a constant may depend on the strain's size."]}, "run_times": {"this_calculation": ["Our DFT code, LDA relaxation in a fixed cell for the elastic constants, 7 runs (20 atoms, 1,296 k-points, spin-polarised): from 4.0 min (3 steps) to 21 min (6 steps) on 16 vCPUs, summing to 96 min.", "Our DFT code, LDA single point for the elastic constants (20 atoms, 1,296 k-points, spin-polarised): 2.1 min on 16 vCPUs (AMD EPYC).", "Together these used 26 vCPU-hours."]}}